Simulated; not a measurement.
{"material": "amorphous SiO₂/largely crystalline HfO₂ with an oxide layer of 75% Ba and 25% La", "family": "dipole layers between amorphous silica and largely crystalline hafnia", "design": {"dopant": "Ba", "codopant": "La", "share": 25}, "added_cations_1e14_per_cm2": {"Ba": 5.44, "La": 1.81}, "method": "Learned potentials made this structure. NEP89 quenched the two films, and PET-MAD relaxed them, and then, with every mass set to 25 u, melted the middle of the stack at 5000 K, held it at 3200 K for 4.5 ps, cooled it to 1400 K in 9 ps and then to 100 K, and relaxed it. r²SCAN at 500 eV (PAW, Γ point, dipole correction) then relaxed it for up to 12 steps, towards 0.12 eV/Å. Atoms tagged 0 stayed where the potentials put them, and those tagged 2 moved as one body. The undoped stacks' and crystalline oxides' values were calculated beforehand in the DFT code, with the same PAW files. A threshold shift is the vacuum step of a blank, which is the same stack with a layer of HfO₂, less this stack's.", "check_against_measurements": "This method missed its check: for six elements, differences between mean shifts were 0.32 V off, where 0.25 was allowed and predicting no change gives 0.44. That supports a large change's direction, and not its size. The other quantities are unchecked. No measured shift was compared for Ba.", "limits": "There is no silicon channel, gate metal or fixed charge, and the layer was put at the interface by hand. The potentials have no explicit long-range electrostatics. PET-MAD's energies favour large dipoles more than r²SCAN's do, so it probably exaggerates differences between layers. The slab's free faces can set its gap. The melt's height is fixed by an assumed volume for each oxide, which the added thickness mostly repeats.", "note": "This is one small glass. Its step scatters from glass to glass by 0.6 to 1.2 V, depending on the layer, so only the mean of many is a prediction. A state's shares are as the DFT code divides it among the atoms, and another division would give other shares.", "zero_of_the_shifts": "The blank only adds HfO₂ to HfO₂, which should shift nothing, yet its vacuum step lies 0.26 ± 0.05 V from that of the stack with no layer, for an unknown cause. So the zero of these shifts is unsure by about that much, and those from the blank were mostly more negative than the measured ones.", "threshold_shift_of_all_cells_V": {"mean": -1.266, "standard_error": 0.076, "cells": 128, "mean_from_the_stack_with_no_layer": -1.001}, "r2SCAN": {"vacuum_step_hafnia_less_silica_eV": -1.057, "slab_gap_eV": 4.004, "highest_filled_state_shares": {"Si": 0.04, "O": 0.94, "Hf": 0.0, "La": 0.0, "Ba": 0.02}, "lowest_empty_state_shares": {"Si": 0.02, "O": 0.53, "Hf": 0.27, "La": 0.12, "Ba": 0.06}, "threshold_shift_V": -1.085, "largest_force_left_eV_per_angstrom": 0.092, "dopants": {"Ba": {"effective_coordination_number": 6.36, "oxygen_bond_angstrom": 2.729, "share_of_its_oxygens_on_Si": 0.51, "share_of_its_oxygens_on_Hf": 0.57}, "La": {"effective_coordination_number": 5.08, "oxygen_bond_angstrom": 2.408, "share_of_its_oxygens_on_Si": 0.5, "share_of_its_oxygens_on_Hf": 0.5}}, "Si_O_Si_bridges": 41, "oxygens_on_one_Si": 14, "O_O_bonds": 0}, "structure_from_the_learned_potentials": {"cell_angstrom": [10.5, 10.5, 30.0], "elements": "Si Si O O O Si O Si Si O O Si O O Si O O O O O O Si O O Si Si Si Si O O O Si O O O O Si O Si O O O O O Si O O O Si O O Si O Si O O Si O O O Si O Si O O O O O Si O Si O Hf O Hf O O O O O O O O O Hf Hf Hf Hf O O O O O O O Hf Hf Hf O O O O O Hf Hf O O O O Hf O Hf O O O Hf O Hf Hf O Hf O O Hf O O O O Hf Hf Hf O Hf O O O O O Hf O Hf O O O O O O O O La Ba O La O Ba Ba O Ba Ba O Ba", "tags": "11010011101110000100101101000010011000100000001101111100010111110011101111111111112121212122211211222122222122221212212212121221212111212111122211111111111111111", "positions_angstrom": [[8.091, 8.388, 11.847], [6.701, 8.149, 9.361], [6.332, 1.3, 5.34], [8.723, 3.177, 11.65], [5.314, 8.679, 8.547], [4.929, 1.329, 6.193], [1.297, 2.069, 14.26], [8.497, 4.49, 10.672], [2.998, 6.85, 12.172], [9.841, 3.925, 7.067], [8.245, 10.0, 12.043], [1.329, 1.549, 12.766], [1.166, 2.883, 11.749], [1.359, 10.039, 5.586], [8.41, 9.022, 7.534], [3.289, 8.158, 5.766], [5.456, 6.79, 6.563], [7.329, 5.342, 11.32], [3.045, 9.826, 7.779], [9.927, 9.384, 7.105], [0.996, 7.07, 9.596], [8.284, 3.799, 7.528], [2.988, 2.316, 10.072], [3.515, 8.039, 13.12], [10.483, 0.13, 6.231], [0.158, 6.722, 10.943], [7.74, 1.018, 6.114], [6.879, 6.454, 7.257], [4.402, 2.863, 6.273], [0.426, 1.409, 7.102], [2.672, 0.769, 12.221], [3.821, 6.833, 6.546], [3.861, 0.31, 5.503], [8.46, 1.559, 13.709], [6.791, 0.324, 19.643], [8.003, 7.577, 6.929], [0.567, 2.962, 7.493], [3.082, 6.84, 8.024], [1.669, 3.283, 10.225], [7.867, 2.301, 7.1], [8.279, 9.181, 9.126], [9.19, 0.723, 5.36], [6.716, 6.516, 8.877], [3.444, 5.372, 5.919], [4.472, 10.071, 8.552], [1.948, 3.514, 6.918], [9.09, 9.709, 14.485], [4.161, 10.45, 10.091], [2.856, 9.693, 6.149], [9.482, 7.779, 11.317], [0.122, 0.465, 12.549], [2.474, 6.344, 9.416], [6.735, 8.17, 10.966], [8.218, 4.569, 18.431], [8.104, 3.951, 9.12], [0.556, 2.949, 9.111], [3.469, 4.04, 6.869], [1.285, 6.726, 12.164], [7.447, 10.14, 6.896], [9.935, 5.286, 10.721], [9.175, 0.204, 13.166], [4.994, 1.845, 11.723], [8.388, 3.203, 13.256], [3.58, 5.429, 12.666], [3.98, 4.497, 8.374], [5.157, 0.792, 7.727], [2.121, 4.836, 10.076], [7.744, 7.812, 13.346], [3.715, 1.193, 11.025], [7.414, 4.981, 6.832], [7.678, 8.834, 14.669], [6.803, 3.42, 13.52], [7.291, 6.615, 20.61], [10.289, 8.903, 18.476], [7.753, 1.998, 20.464], [5.614, 5.332, 20.445], [9.493, 2.834, 21.065], [3.462, 4.055, 18.137], [9.306, 0.559, 20.202], [0.785, 2.634, 18.767], [5.706, 7.951, 21.017], [7.768, 2.978, 18.643], [2.4, 9.571, 24.652], [7.744, 7.892, 15.968], [2.398, 2.887, 23.126], [3.487, 5.905, 16.751], [5.897, 8.136, 23.132], [8.555, 9.573, 19.138], [4.148, 6.732, 22.646], [5.874, 2.693, 20.982], [9.399, 9.567, 24.657], [7.647, 9.254, 22.839], [2.397, 1.511, 24.599], [9.27, 8.138, 20.913], [4.422, 6.843, 18.386], [4.15, 0.222, 24.224], [6.26, 7.373, 17.356], [1.294, 4.596, 18.684], [2.398, 6.761, 24.602], [0.648, 9.254, 22.836], [0.651, 6.734, 22.645], [7.124, 5.494, 17.613], [0.648, 4.004, 22.834], [5.898, 2.888, 23.126], [7.649, 0.22, 24.225], [2.396, 4.319, 24.653], [7.646, 6.734, 22.646], [1.411, 10.253, 20.157], [4.147, 1.483, 22.642], [7.648, 5.471, 24.225], [0.65, 1.482, 22.641], [9.398, 2.887, 23.126], [0.884, 6.53, 19.143], [5.899, 4.316, 24.655], [5.466, 9.377, 17.314], [4.148, 5.471, 24.227], [7.649, 1.483, 22.642], [6.291, 0.633, 17.676], [0.649, 5.47, 24.224], [9.398, 6.758, 24.599], [0.644, 1.554, 20.458], [4.148, 4.005, 22.838], [4.68, 1.848, 18.54], [9.398, 8.137, 23.13], [2.615, 2.496, 20.859], [4.151, 9.257, 22.835], [9.398, 1.507, 24.595], [2.601, 8.035, 20.961], [2.399, 8.137, 23.129], [4.204, 3.509, 20.042], [0.649, 0.222, 24.222], [2.416, 7.448, 16.036], [4.066, 6.676, 20.46], [1.579, 5.048, 16.784], [5.898, 9.565, 24.66], [5.028, 6.975, 15.795], [9.399, 4.317, 24.653], [2.858, 5.075, 20.285], [4.251, 2.657, 16.648], [8.423, 5.203, 19.909], [0.682, 8.241, 20.177], [5.899, 1.505, 24.594], [7.649, 4.005, 22.836], [5.895, 6.756, 24.601], [6.341, 9.727, 14.546], [8.198, 0.112, 17.423], [4.075, 4.339, 15.556], [3.443, 6.979, 10.581], [9.685, 4.602, 17.718], [5.732, 1.425, 13.887], [5.139, 4.258, 10.409], [6.151, 2.125, 16.272], [3.832, 9.01, 15.185], [7.419, 7.865, 18.979], [1.441, 4.59, 14.012], [9.715, 2.218, 16.444], [9.353, 4.002, 14.234], [4.059, 10.442, 20.457], [10.325, 7.101, 16.699], [3.849, 1.082, 15.512], [5.952, 5.771, 13.683]]}, "structure_after_r2SCAN": {"cell_angstrom": [10.5, 10.5, 30.0], "elements": "Si Si O O O Si O Si Si O O Si O O Si O O O O O O Si O O Si Si Si Si O O O Si O O O O Si O Si O O O O O Si O O O Si O O Si O Si O O Si O O O Si O Si O O O O O Si O Si O Hf O Hf O O O O O O O O O Hf Hf Hf Hf O O O O O O O Hf Hf Hf O O O O O Hf Hf O O O O Hf O Hf O O O Hf O Hf Hf O Hf O O Hf O O O O Hf Hf Hf O Hf O O O O O Hf O Hf O O O O O O O O La Ba O La O Ba Ba O Ba Ba O Ba", "tags": "11010011101110000100101101000010011000100000001101111100010111110011101111111111112121212122211211222122222122221212212212121221212111212111122211111111111111111", "positions_angstrom": [[8.108, 8.379, 11.816], [6.704, 8.152, 9.355], [6.332, 1.3, 5.34], [8.77, 3.156, 11.603], [5.314, 8.679, 8.547], [4.929, 1.329, 6.193], [1.317, 2.031, 14.22], [8.524, 4.481, 10.659], [3.014, 6.888, 12.154], [9.841, 3.925, 7.067], [8.274, 9.993, 11.997], [1.362, 1.531, 12.72], [1.208, 2.88, 11.729], [1.359, 10.039, 5.586], [8.41, 9.022, 7.534], [3.289, 8.158, 5.766], [5.456, 6.79, 6.563], [7.37, 5.339, 11.322], [3.045, 9.826, 7.779], [9.927, 9.384, 7.105], [0.992, 7.061, 9.574], [8.284, 3.799, 7.528], [2.996, 2.313, 10.015], [3.495, 8.11, 13.068], [10.483, 0.13, 6.231], [0.171, 6.71, 10.928], [7.74, 1.018, 6.114], [6.879, 6.454, 7.257], [4.402, 2.863, 6.273], [0.426, 1.409, 7.102], [2.718, 0.781, 12.185], [3.821, 6.833, 6.546], [3.861, 0.31, 5.503], [8.546, 1.545, 13.655], [6.901, 0.309, 19.51], [8.003, 7.577, 6.929], [0.567, 2.962, 7.493], [3.082, 6.84, 8.024], [1.688, 3.283, 10.202], [7.867, 2.301, 7.1], [8.279, 9.181, 9.126], [9.19, 0.723, 5.36], [6.716, 6.516, 8.877], [3.444, 5.372, 5.919], [4.472, 10.071, 8.552], [1.948, 3.514, 6.918], [9.172, 9.685, 14.418], [4.193, 10.461, 10.088], [2.856, 9.693, 6.149], [9.493, 7.766, 11.287], [0.177, 0.433, 12.47], [2.472, 6.347, 9.412], [6.737, 8.168, 10.958], [8.302, 4.536, 18.31], [8.104, 3.951, 9.12], [0.556, 2.949, 9.111], [3.469, 4.04, 6.869], [1.302, 6.725, 12.144], [7.447, 10.14, 6.896], [9.957, 5.276, 10.697], [9.234, 0.182, 13.105], [5.004, 1.922, 11.671], [8.465, 3.181, 13.21], [3.626, 5.483, 12.657], [3.98, 4.497, 8.374], [5.157, 0.792, 7.727], [2.135, 4.835, 10.068], [7.78, 7.807, 13.316], [3.741, 1.224, 10.987], [7.414, 4.981, 6.832], [7.75, 8.837, 14.626], [6.884, 3.393, 13.483], [7.404, 6.584, 20.492], [10.387, 8.875, 18.343], [7.874, 1.973, 20.346], [5.719, 5.296, 20.32], [9.616, 2.802, 20.934], [3.557, 4.068, 18.034], [9.42, 0.531, 20.08], [0.898, 2.602, 18.642], [5.813, 7.914, 20.892], [7.864, 2.946, 18.522], [2.518, 9.522, 24.526], [7.815, 7.89, 15.919], [2.516, 2.838, 23.001], [3.572, 5.906, 16.669], [6.015, 8.086, 23.007], [8.664, 9.562, 19.002], [4.266, 6.683, 22.521], [5.99, 2.662, 20.864], [9.517, 9.518, 24.531], [7.766, 9.205, 22.714], [2.515, 1.461, 24.473], [9.391, 8.106, 20.789], [4.512, 6.828, 18.298], [4.268, 0.172, 24.098], [6.333, 7.372, 17.291], [1.398, 4.56, 18.568], [2.516, 6.712, 24.476], [0.766, 9.205, 22.711], [0.769, 6.684, 22.52], [7.203, 5.473, 17.51], [0.766, 3.955, 22.708], [6.016, 2.838, 23.001], [7.767, 0.171, 24.099], [2.514, 4.27, 24.528], [7.764, 6.685, 22.52], [1.53, 10.228, 20.002], [4.265, 1.434, 22.517], [7.767, 5.421, 24.1], [0.769, 1.433, 22.515], [9.516, 2.837, 23.001], [0.992, 6.504, 19.007], [6.018, 4.266, 24.53], [5.543, 9.376, 17.27], [4.266, 5.422, 24.102], [7.768, 1.433, 22.516], [6.392, 0.638, 17.56], [0.767, 5.421, 24.099], [9.517, 6.708, 24.474], [0.774, 1.518, 20.336], [4.267, 3.956, 22.713], [4.778, 1.861, 18.445], [9.516, 8.087, 23.005], [2.716, 2.453, 20.746], [4.269, 9.208, 22.71], [9.516, 1.457, 24.47], [2.706, 8.001, 20.833], [2.517, 8.088, 23.004], [4.319, 3.473, 19.94], [0.767, 0.172, 24.097], [2.484, 7.463, 16.017], [4.167, 6.63, 20.359], [1.665, 5.006, 16.661], [6.016, 9.516, 24.535], [5.093, 6.982, 15.727], [9.517, 4.268, 24.528], [2.962, 5.035, 20.184], [4.329, 2.666, 16.56], [8.512, 5.159, 19.793], [0.79, 8.214, 20.038], [6.017, 1.456, 24.468], [7.767, 3.956, 22.711], [6.014, 6.707, 24.476], [6.427, 9.748, 14.523], [8.288, 0.104, 17.293], [4.169, 4.343, 15.458], [3.443, 6.996, 10.561], [9.771, 4.575, 17.606], [5.805, 1.422, 13.806], [5.156, 4.322, 10.417], [6.218, 2.148, 16.165], [3.869, 9.035, 15.151], [7.53, 7.848, 18.874], [1.513, 4.56, 13.969], [9.857, 2.184, 16.343], [9.434, 3.996, 14.165], [4.195, 10.377, 20.322], [10.386, 7.037, 16.589], [3.915, 1.097, 15.428], [6.029, 5.732, 13.684]]}, "run_times": ["melt and quench of 2 cells with the learned potential PET-MAD, 64 runs (161 atoms): 2,527 to 5,559 s each on 4 vCPUs (AMD EPYC, Intel Xeon).", "r²SCAN relaxation, 128 runs (161 atoms): 138 to 1,475 s each on 16 vCPUs (AMD EPYC, Intel Xeon).", "HSE06 single point, 4 runs (161 atoms): 414 to 770 s each on 16 vCPUs (AMD EPYC, Intel Xeon)."]}